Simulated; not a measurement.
{"formula": "Sr5Ag2F12", "space_group": "C2/m", "property": "band gap under pressure", "method": {"name": "r²SCAN, from cells of slightly less and more volume with the shape and atoms relaxed, at 0 K", "program": "dft", "known_error": "In our tests of r²SCAN on nine mostly stiff crystals without moments, the gap's dE/d ln V was on average 1.0 eV from the measured one and its dE/dP 7 meV per GPa, though a soft crystal's error per GPa can be many times that."}, "notes": ["The remaining notes are on the crystal's structure and ground state.", "r²SCAN puts Cu's and Ag's filled d levels too high, so such a compound's gap is typically 1 to 2 eV too narrow, and can close."], "caution": "Some of these results are doubtful; see the notes after them.", "structure": {"cell": {"a": 13.628, "b": 6.049, "c": 8.15, "beta": 107.98}, "sites": [["Ag", "4g", 0, 0.2253, 0], ["Sr", "2c", 0, 0, 0.5], ["Sr", "4i", 0.309, 0, 0.652], ["Sr", "4i", 0.3213, 0, 0.159], ["F", "4i", 0.0568, 0, 0.8018], ["F", "4i", 0.4943, 0, 0.7629], ["F", "8j", 0.1566, 0.2507, 0.5638], ["F", "8j", 0.183, 0.2694, 0.1023]], "relaxed_in": "r²SCAN", "starting_structure": "a calculated one from the Alexandria database"}, "values": {"gap_slope_with_pressure_meV_per_GPa": 4.7, "gap_slope_with_log_volume_eV": -0.22, "least_direct_gap_slope_with_log_volume_eV": -0.22, "hydrostatic_bulk_modulus_GPa": 47.7}, "ground_state": {"method": "r²SCAN", "program": "dft", "energy_above_hull_meV_per_atom": 105, "band_gap_eV": 3.17, "magnetic_order": "none"}, "notes_on_the_results": {"notes": ["With 2% less and more volume (steps of 0.02 in ln V), and the shape and atoms relaxed, the pressure changes by +0.99 and −0.92 GPa, which is a bulk modulus of 47.7 GPa. Each 1% of volume changes a by 0.11%, b by 0.65% and c by 0.28%, and the angles too.", "The r²SCAN gap changes by +5 meV when squeezed and by −4 meV when stretched, so dE/d ln V is −0.22 eV and dE/dP is 4.7 meV per GPa.", "The gap stays direct, so the least direct gap has nearly the same slope.", "A small strain leads to a lower energy, so the structure may be unstable, and these results are for it with its symmetry kept.", "A slope of under 1 eV in the volume is within the method's error, so even its sign is unsure."]}, "run_times": {"this_property": ["r²SCAN relaxation in a fixed cell, 7 runs (19 atoms, 135 k-points): from 10 s (4 steps) to 51 s (5 steps) on 16 vCPUs, summing to 2.7 min.", "r²SCAN single point with band energies, 3 runs (19 atoms, 36 k-points, bands at 47 k-points): 5 to 16 s each on 16 vCPUs, summing to 36 s.", "Together these used 53 vCPU-minutes."]}}